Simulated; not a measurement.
{"formula": "NiIr3", "space_group": "Pmmm", "property": "orbital make-up of the electronic states", "method": {"name": "r²SCAN, with Löwdin's projections of the states", "program": "our DFT code", "known_error": "In our tests on 61 crystals, our DFT code and VASP agreed within 0.05 eV on a centre and 1 point on a share nine times in ten, but another choice of orbitals often changes a share by 10 to 60% of itself, and typically moves a centre by 0.1 eV, or by 0.3 for an early metal's d and 0.7 for a metal's p."}, "notes": ["Our DFT code projects the states on free atoms' orbitals, made orthogonal by Löwdin's method, and our own script averages over energy, so counts and shares are approximate.", "A shell's centre is the mean energy of the middle 80% of its filled states, over all its element's atoms, and its marks are the means around their 10% and 90% points. Its count includes its share of the bonds, so a formally empty shell has one too.", "Energies are from the Fermi level, and states are counted down to −12 eV. A shell may have gaps between its marks, so its centre is a mean and needn't be a level. Weight in a distant band can pull a mark far out, and the centre too.", "Densities of states are of both spins, and are converged to about 5%, except beside narrow peaks and in dips. Those at the Fermi level are averaged over about 0.1 eV, so beside a steep edge they take in its tail.", "The rest of the states lies in shells that aren't named, such as most elements' outer s, or in no orbital, as between the atoms. Most metals' empty p shells aren't projected on, so their neighbours' counts and shares take in part of that weight.", "These states are calculated without spin–orbit coupling, which would split Ir 5d."], "caution": "The crystal's structure or ground state is in some doubt; see the notes after the results.", "values": {"filled_shells": {"Ni 3d": {"electrons_per_atom": 8.8, "centre_eV": -2.04, "lower_mark_eV": -4.3, "upper_mark_eV": -0.5}, "Ir 5d": {"electrons_per_atom": 7.9, "centre_eV": -3.93, "lower_mark_eV": -6.8, "upper_mark_eV": -0.9}}, "states_at_the_fermi_level_per_eV_per_atom": 0.89, "mean_states_per_eV_per_atom_in_ranges_from_the_fermi_level": {"−1.5 to 0 eV": 1.23, "−0.3 to 0 eV": 1.04, "0 to 0.3 eV": 0.99, "0 to 1.5 eV": 0.95}, "shares_at_the_fermi_level_percent": {"Ir 5d": 68, "Ni 3d": 27, "the rest": 5}, "states_at_the_fermi_level_per_eV_per_atom_of_its_element": {"Ni 3d": 0.97, "Ir 5d": 0.8}}, "structure": {"cell": {"a": 2.698, "b": 3.738, "c": 5.311}, "sites": [["Ni", "1a", 0, 0, 0], ["Ir", "1c", 0, 0, 0.5], ["Ir", "2t", 0.5, 0.5, 0.2435]], "relaxed_in": "r²SCAN", "starting_structure": "a calculated one from the Alexandria database"}, "ground_state": {"method": "r²SCAN", "program": "our DFT code", "energy_above_hull_meV_per_atom": 25, "magnetic_order": "antiferromagnetic"}, "notes_on_the_results": {"notes": ["Within 1.5 eV of the Fermi level the density of states, per eV and atom and averaged over about 0.1 eV, is highest (1.45) at the lower end of that range. Within 1.5 eV of the Fermi level it is lowest (0.40) at the upper end of that range.", "The remaining notes are on the crystal's structure and ground state.", "Another structure of this formula, one from the Materials Project in space group I4/mmm, lies 6 meV per atom below the crystal.", "DFT often gives a metal weak moments that the real one lacks, so this one's may not be real."]}, "run_times": {"this_property": ["Our DFT code, r²SCAN single point with density of states (8 atoms, 490 k-points, 2,808-point k-mesh for the density of states, spin-polarised): 99 s on 16 vCPUs (AMD EPYC)."]}}